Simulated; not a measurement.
{"formula": "Rb2TlBaBr5", "space_group": "Cmc2_1", "property": "Bader charges", "method": {"name": "r²SCAN+rVV10, with Bader's analysis of the density", "program": "our DFT code", "known_error": "In our tests on over 100 crystals, our DFT code's and VASP's mean charges of an element differed by 0.01 e in the median, and by about 0.3 e at most, in perchlorates, where our DFT code's match a calculation with all the electrons."}, "notes": ["Sites are numbered by element in the order of the structure's list, and are given only where an element's atoms differ by 0.05 e or more.", "A Bader charge is not an oxidation state: in a salt it's usually smaller, and in an alloy it also counts how the atoms share the space.", "Our own script averages the atoms' charges, and gives any maximum of the density on a bond between two like atoms of a non-metal or metalloid to those atoms.", "The values leave out spin–orbit coupling.", "The remaining notes are on the crystal's structure and ground state.", "Without spin–orbit coupling, the gap in r²SCAN+rVV10 of a halide of Tl or Pb is typically about 10% too narrow.", "With spin–orbit coupling a gap in r²SCAN+rVV10 is usually too narrow, so it needn't be nearer the real one than the gap without."], "caution": "The crystal's structure or ground state is in some doubt; see the notes after the results.", "values": {"mean_charges_e": {"Rb": 0.86, "Tl": 0.63, "Ba": 1.55, "Br": -0.78}, "charges_of_unlike_sites_e": {"Br1": -0.72, "Br2": -0.81, "Br3": -0.79, "Br4": -0.8, "Br5": -0.78}, "mean_basin_volumes_Å3": {"Rb": 30.5, "Tl": 34.4, "Ba": 28.3, "Br": 45.2}}, "structure": {"cell": {"a": 4.785, "b": 20.09, "c": 15.02}, "sites": [["Rb", "4a", 0, 0.0886, 0], ["Rb", "4a", 0, 0.1296, 0.3658], ["Tl", "4a", 0, 0.4597, 0.2123], ["Ba", "4a", 0, 0.2244, 0.6428], ["Br", "4a", 0, 0.0744, 0.5856], ["Br", "4a", 0, 0.2634, 0.9979], ["Br", "4a", 0, 0.2986, 0.283], ["Br", "4a", 0, 0.3803, 0.6734], ["Br", "4a", 0, 0.4922, 0.9079]], "relaxed_in": "r²SCAN+rVV10", "starting_structure": "a calculated one from the Alexandria database"}, "ground_state": {"method": "r²SCAN+rVV10", "program": "our DFT code", "energy_above_hull_meV_per_atom": 87, "magnetic_order": "none"}, "notes_on_the_results": {"notes": ["The basins leave out 3% of the cell, where the density is under 0.001 electrons per bohr³.", "The remaining notes are on the crystal's structure and ground state.", "The crystal's relaxation moved far from the starting structure."]}, "run_times": {"this_property": ["Our DFT code, r²SCAN+rVV10 single point with Bader charges (18 atoms, 81 k-points): 35 s on 16 vCPUs (Intel Xeon)."]}}